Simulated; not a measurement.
{"formula": "SiS2", "space_group": "I-42d", "property": "lattice thermal conductivity", "of": {"temperature_K": 600}, "method": {"name": "the phonons' Boltzmann equation with three-phonon, four-phonon and isotope scattering, and wave-like tunnelling between branches, on forces from r²SCAN", "program": "The DFT code, phono3py 4.13 and FourPhonon 1.3, with our own scripts for the force constants", "known_error": "In our test of r²SCAN near 300 K on 44 crystals that are bonded in three dimensions, it lay typically 13% above single crystals' measured values and 50% above polycrystals', and one in ten was off by a factor of 2."}, "notes": ["The conductivity is a mean over directions, for the perfect lattice as it is at 0 K, whether or not that survives to this temperature.", "The force constants were fitted to the forces in 156 randomly displaced supercells, with Born charges found by perturbation theory with r²SCAN.", "The strongest bonds set the cubic forces' share, which says little of a loosely held atom.", "The carriers' medians are weighted by the heat that each mode carries, and that of the free path needn't be the product of the other two. These medians follow whichever modes still carry the heat, so more scattering can raise them.", "Branches are counted from the lowest at each wavevector.", "The phonons' mesh has 2,366 wavevectors, and a listed mode's share of the heat is that of all its equivalent wavevectors together. The modes nearest Γ also stand for the longer waves that the mesh misses, so their shares, and those of the lowest frequencies, depend on the mesh. The four-phonon rates are sampled at random, so the lifetime and share of a mode that is scattered mostly that way can be far off.", "Tunnelling between branches is in the conductivity, and is left out of the shares of the heat and of the medians. Tunnelling isn't calculated again for any figure in grains, with one isotope or without four-phonon scattering.", "The grains' walls are taken to scatter every phonon.", "Wavevectors q are in the reciprocal axes of the conventional cell.", "The remaining notes are on the crystal's structure and ground state.", "The measured crystal that matches it was made under high pressure, and may be only metastable at normal pressure.", "A real form can lie above another if it is made at high pressure or temperature. DFT can also misrank two forms, as r²SCAN puts rutile above anatase, and hcp Co above bcc.", "The gap in r²SCAN is typically 20 to 30% too narrow, by our tests."], "caution": "The crystal's structure or ground state is in some doubt; see the notes after the results.", "values": {"conductivity_W_per_m_K": 6.6, "conductivity_by_axis_W_per_m_K": {"a": 6.2, "b": 6.2, "c": 7.5}, "isotopically_pure_conductivity_W_per_m_K": 6.7, "conductivity_in_100_nm_grains_W_per_m_K": 4.8, "lattice_thermal_diffusivity_mm2_per_s": 3.8, "isochoric_heat_capacity_MJ_per_m3_K": 1.75, "heat_carriers": {"median_free_path_nm": 20, "median_speed_km_per_s": 2.9, "median_lifetime_ps": 6.7, "percent_of_heat_capacity_that_carries_half_the_heat": 3.0}, "frequency_below_which_heat_is_carried_cm-1": {"50%": 75, "90%": 195}, "percent_of_heat_by_frequency_cm-1": {"0 to 25": 9, "25 to 50": 23, "50 to 75": 19, "75 to 100": 17, "100 to 125": 7, "125 to 150": 7, "150 to 175": 6, "175 to 200": 4, "200 to 225": 3, "225 to 250": 2, "over 250": 4}, "percent_of_heat_by_branch": {"1": 27, "2": 24, "3": 25, "4": 3, "5": 3, "6": 4, "7 to 18": 13}, "modes_that_carry_the_most_heat": [{"branch": 3, "at": "q = (0, 0, 1/7)", "equivalent_wavevectors": 2, "frequency_cm-1": 27, "speed_km_per_s": 5.0, "lifetime_ps": 130, "percent_of_heat": 2.7}, {"branch": 3, "at": "q = (1/13, 0, 0)", "equivalent_wavevectors": 4, "frequency_cm-1": 24, "speed_km_per_s": 5.1, "lifetime_ps": 62, "percent_of_heat": 2.2}, {"branch": 3, "at": "q = (1/13, 0, 1/7)", "equivalent_wavevectors": 8, "frequency_cm-1": 42, "speed_km_per_s": 5.7, "lifetime_ps": 21, "percent_of_heat": 1.8}, {"branch": 1, "at": "q = (1/13, 0, 1/7)", "equivalent_wavevectors": 8, "frequency_cm-1": 18, "speed_km_per_s": 2.5, "lifetime_ps": 92, "percent_of_heat": 1.5}, {"branch": 2, "at": "q = (1/13, 0, 0)", "equivalent_wavevectors": 4, "frequency_cm-1": 19, "speed_km_per_s": 3.9, "lifetime_ps": 59, "percent_of_heat": 1.2}, {"branch": 1, "at": "q = (2/13, 1/13, 1/7)", "equivalent_wavevectors": 16, "frequency_cm-1": 30, "speed_km_per_s": 3.4, "lifetime_ps": 26, "percent_of_heat": 1.2}, {"branch": 1, "at": "q = (1/13, 0, 0)", "equivalent_wavevectors": 4, "frequency_cm-1": 11, "speed_km_per_s": 2.5, "lifetime_ps": 130, "percent_of_heat": 1.1}, {"branch": 2, "at": "q = (1/13, 0, 1/7)", "equivalent_wavevectors": 8, "frequency_cm-1": 25, "speed_km_per_s": 3.5, "lifetime_ps": 32, "percent_of_heat": 1.0}], "heat_capacity_weighted_anharmonic_linewidth_percent_of_frequency": 1.3, "cubic_forces_at_classical_thermal_displacements_percent_of_harmonic": 21, "four_phonon_percent_of_heat_carrying_phonons_scattering": 18, "tunnelling_percent_of_conductivity": 3}, "structure": {"cell": {"a": 5.553, "c": 8.7}, "sites": [["Si", "4a", 0, 0, 0], ["S", "8d", 0.2177, 0.25, 0.125]], "relaxed_in": "r²SCAN", "starting_structure": "a measured one from the Crystallography Open Database"}, "ground_state": {"method": "r²SCAN", "program": "dft", "energy_above_hull_meV_per_atom": 22, "magnetic_order": "none"}, "notes_on_the_results": {"notes": ["The conductivity would be 23% higher without four-phonon scattering, and 2% higher in the relaxation-time approximation.", "Our own correction for the longest sound waves, which phono3py's mesh samples poorly, gives 7% of the conductivity.", "A separate calculation of its harmonic spectrum, by frozen waves, found no imaginary mode at its own wavevectors.", "The remaining notes are on the crystal's structure and ground state.", "The crystal lies 22 meV per atom above another structure of this formula, one built by analogy with a form of GeS₂, in space group P2_1/c, whose strongest bonds, judged by their lengths, form layers."]}, "run_times": {"this_property": ["Drawing of randomly displaced supercells: 1 s on 4 vCPUs (Intel Xeon).", "r²SCAN single point, 158 runs: from 6 s (18 atoms, 12 k-points) to 16 s (30 atoms, 12 k-points) on 4 vCPUs (AMD EPYC), summing to 27 min.", "r²SCAN single point, 2 runs (30 atoms, 24 k-points): 8 to 9 s each on 16 vCPUs (AMD EPYC).", "r²SCAN DFPT permittivity and Born charges with their ground state (6 atoms, 75 k-points, 75-point k-mesh for the density and further k-points of its own for the field's response): 9 s on 4 vCPUs (AMD EPYC).", "phono3py and FourPhonon, phonon Boltzmann transport with three-phonon scattering and randomly sampled four-phonon processes, after a fit of force constants to given forces (6 atoms, 2,366 three-phonon q-points): 3.5 min on 16 vCPUs (AMD EPYC).", "Together these used 2.8 vCPU-hours."]}}